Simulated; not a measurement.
{"formula": "Ta2W2O11", "space_group": "R-3m", "property": "relaxed structure and formation energy", "method": {"name": "r²SCAN+rVV10", "program": "dft", "known_error": "On layered crystals in our tests, it missed measured formation enthalpies by 0.08 eV per atom and volumes by 1.9% on average. Its competing phases and elements may have used any of our builds. Put on one zero, their energies agreed within 0.13 meV per atom in nine of ten, but about one magnetic run in fifty ended in another state."}, "notes": ["The values with spin–orbit coupling rest on a further run, with no atom moved. All the others leave it out.", "The hull is built from a list of measured and predicted phases of these elements, in the same method. Most of those were relaxed by a learned potential and then loosely by DFT, which in a few left the potential's cell as it was.", "In our tests the cohesive energies of 22 transition metals missed by 0.4 eV per atom on average, and a compound carries its elements' errors in proportion.", "A label such as O1 counts that element's sites, in the structure's order.", "The formation energy is relative to bcc Ta, bcc W and O₂ molecules.", "In a wide-gap oxide of Ti, V, Nb, Ta, Mo or W, the gap in r²SCAN+rVV10 is typically 0 to 15% below the measured edge of absorption, by our tests.", "With spin–orbit coupling a gap in r²SCAN+rVV10 is usually too narrow, so it needn't be nearer the real one than the gap without."], "structure": {"cell": {"a": 5.644, "c": 24.981}, "sites": [["Ta", "6c", 0, 0, 0.1271], ["W", "6c", 0, 0, 0.3843], ["O", "6c", 0, 0, 0.3153], ["O", "9d", 0.5, 0, 0.5], ["O", "18h", 0.1611, 0.8389, 0.0754]], "relaxed_in": "r²SCAN+rVV10", "before_relaxation": {"source": "a calculated one from the Open Quantum Materials Database", "space_group": "R-3m", "cell": {"a": 5.67, "c": 24.533}, "sites": [["Ta", "6c", 0, 0, 0.1263], ["W", "6c", 0, 0, 0.3823], ["O", "6c", 0, 0, 0.3113], ["O", "9d", 0.5, 0, 0.5], ["O", "18h", 0.1606, 0.8394, 0.0738]]}}, "values": {"formation_energy_eV_per_atom": -2.647, "energy_above_hull_meV_per_atom": 58, "cohesive_energy_eV_per_atom": 6.97, "band_gap_eV": 3.36, "gap_is_direct": true, "least_direct_gap_eV": 3.36, "density_g_per_cm3": 6.55, "volume_Å3_per_atom": 15.31, "magnetic_order": "none", "formation_energy_with_spin_orbit_eV_per_atom": -2.638, "band_gap_with_spin_orbit_eV": 3.21, "least_direct_gap_with_spin_orbit_eV": 3.21, "dimensions_of_bonding": 2, "is_polar": false, "nearest_neighbours_Å": {"W–O": 1.72, "Ta–O": 1.91}, "neighbours": {"Ta": "6 O (3 at 1.91 and 3 at 2.04 Å) [TaO₆ octahedron, angles 84 to 96°]", "W": "4 O (1 at 1.72 and 3 at 1.79 Å) [WO₄ tetrahedron]", "O1": "1 W at 1.72 Å", "O2": "2 Ta at 1.91 Å (180° apart)", "O3": "1 W at 1.79 Å and 1 Ta at 2.04 Å (W–O–Ta 161°)"}, "shortest_distances_of_other_pairs_Å": {"Ta–W": 3.77, "Ta–Ta": 3.81}, "lowest_mixture_of_other_formulas": [{"formula": "WO3", "space_group": "P-1", "share_of_atoms": 0.533, "formation_energy_eV_per_atom": -2.332, "structure_is_from": "the Materials Project"}, {"formula": "Ta2O5", "space_group": "C2/c", "share_of_atoms": 0.467, "formation_energy_eV_per_atom": -3.132, "structure_is_by_analogy": true}], "energy_above_that_mixture_meV_per_atom": 58}, "notes_on_the_results": {"notes": ["DFT reaches this structure both by itself and after a learned potential has taken the relaxation's first steps. No distortion of lower symmetry was looked for, except any that an order of spins or orbitals brings, so the crystal may be unstable against one.", "Through its 6 O, Ta shares corners with 3 Ta (Ta–O–Ta 180°) and 3 W. Through its 4 O, W shares corners with 3 Ta.", "The strongest bonds, judged by their lengths, form layers, and the shortest contact between those is O–O at 3.17 Å.", "Learned potentials relaxed some other structures of this formula and put them higher, and DFT didn't calculate them. The nearest is in space group C2, and is estimated to lie about 80 meV per atom higher.", "The relaxed crystal is itself among the listed phases, one from OQMD.", "No moments survive from a start with parallel spins.", "The band gap is direct, at Γ. The valence bands are as high at the zone-boundary point k = (0, 0, 1.5), to within 0.01 eV. Here k is in the reciprocal axes of the conventional cell."]}, "run_times": {"relaxation_and_ground_state": ["The learned potential PET-MAD, first guess at the structure, which DFT may not use (15 atoms): 17 s on 4 vCPUs (Intel Xeon).", "r²SCAN+rVV10 single point, 3 runs (15 atoms): from 7 s (36 k-points) to 10 s (49 k-points, spin-polarised) on 4 vCPUs (AMD EPYC), summing to 25 s.", "r²SCAN+rVV10 relaxation, 3 runs (15 atoms): from 12 s (36 k-points, 5 steps) to 15 s (49 k-points, 7 steps) on 4 vCPUs (AMD EPYC), summing to 39 s.", "r²SCAN+rVV10 relaxation (15 atoms, 196 k-points, 2 steps): 6 s on 16 vCPUs (Intel Xeon).", "r²SCAN+rVV10 single point with band energies, 2 runs (15 atoms, 49 k-points): 9 s (bands at 12 k-points) and 13 s (bands at 35 k-points) on 4 vCPUs (AMD EPYC).", "r²SCAN+rVV10+SOC single point with band energies, 2 runs (15 atoms, 36 k-points): 4 s (bands at 9 k-points) and 6 s (with a search for the band edges over many further k-points) on 16 vCPUs (AMD EPYC).", "Together these used 11 vCPU-minutes."]}}